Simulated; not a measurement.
{"formula": "C16H14F3NO3", "space_group": "P-1", "property": "band gap", "method": {"name": "HSE06, without phonons or spin–orbit coupling, but for the values that name the coupling", "program": "dft", "known_error": "In our tests on crystals of molecules or rare-gas atoms, HSE06's gap was 2 to 4.6 eV narrower than our G₀W₀'s and 3.8 narrower than one measured band gap, though 0.3 above one edge of absorption."}, "notes": ["HSE06's band edges were sought on its k-mesh, at points where the ground state's bands lie at or near their edges, and where its own levels pointed to a narrower gap. So a place that symmetry doesn't fix is usually taken from those bands, and is only rough.", "Coordinates of k are in the reciprocal axes of the conventional cell."], "values": {"band_gap_eV": 4.39, "gap_type": "indirect", "valence_top_at": "near k = (0.1, −0.17, 0.5)", "conduction_bottom_at": "zone-boundary point k = (0.5, 0.5, −0.5)", "least_direct_gap_eV": 4.43, "least_direct_gap_at": "zone-boundary point k = (0.5, 0, −0.5)", "band_gap_with_spin_orbit_eV": 4.39}, "structure": {"cell": {"a": 5.372, "b": 10.62, "c": 13.044, "alpha": 110.55, "beta": 100.18, "gamma": 92.35}, "sites": [["C", "2i", -0.0123, 0.2024, 0.3336], ["C", "2i", 0.0058, 0.6501, 0.2683], ["C", "2i", 0.0065, 0.1835, 0.4325], ["C", "2i", 0.0171, 0.2735, 0.8867], ["C", "2i", 0.1009, 0.2736, 0.7919], ["C", "2i", 0.1101, 0.7612, 0.4683], ["C", "2i", 0.1571, 0.1189, 0.2747], ["C", "2i", 0.1766, 0.6486, 0.0814], ["C", "2i", 0.1955, 0.5683, 0.2331], ["C", "2i", 0.2237, 0.5323, 0.4111], ["C", "2i", 0.2681, 0.0538, 0.3409], ["C", "2i", 0.2801, 0.5687, 0.1384], ["C", "2i", 0.3049, 0.7525, 0.9625], ["C", "2i", 0.3058, 0.4858, 0.2994], ["C", "2i", 0.3322, 0.6779, 0.4857], ["C", "2i", 0.4619, 0.9578, 0.3289], ["H", "2i", 0.1001, 0.2131, 0.9325], ["H", "2i", 0.1298, 0.7306, 0.6934], ["H", "2i", 0.165, 0.844, 0.4426], ["H", "2i", 0.1948, 0.1086, 0.1938], ["H", "2i", 0.2499, 0.2134, 0.7634], ["H", "2i", 0.2378, 0.3787, 0.2533], ["H", "2i", 0.2533, 0.4606, 0.4535], ["H", "2i", 0.3881, 0.6892, 0.5732], ["H", "2i", 0.3772, 0.8528, 0.3014], ["H", "2i", 0.4313, 0.5098, 0.11], ["H", "2i", 0.4029, 0.0206, 0.5924], ["H", "2i", 0.4333, 0.0334, 0.7329], ["H", "2i", 0.4985, 0.7094, 0.4597], ["H", "2i", 0.5132, 0.4959, 0.3117], ["O", "2i", 0.0497, 0.462, 0.6112], ["O", "2i", 0.1755, 0.0912, 0.4371], ["O", "2i", 0.2776, 0.6411, 0.9873], ["N", "2i", 0.0771, 0.3374, 0.6298], ["F", "2i", 0.0826, 0.7865, 0.9191], ["F", "2i", 0.4179, 0.862, 0.0513], ["F", "2i", 0.4492, 0.7279, 0.8858]], "relaxed_in": "r²SCAN+rVV10", "starting_structure": "a measured one from the Crystallography Open Database"}, "ground_state": {"method": "r²SCAN+rVV10", "program": "dft", "energy_above_hull_meV_per_atom": 324, "band_gap_eV": 3.57, "magnetic_order": "none"}, "notes_on_the_results": {"notes": ["Spin–orbit coupling doesn't change the gap in r²SCAN on this structure, and so is taken not to change HSE06's.", "The remaining notes are on the crystal's structure and ground state.", "Its volume ends 5% smaller than in the measured structure from which it began. The calculation leaves out thermal and zero-point expansion."]}, "run_times": {"this_property": ["HSE06 single point with band energies (74 atoms, 12 k-points, bands at 5 k-points): 43 s on 32 vCPUs (Intel Xeon).", "r²SCAN single point, 2 runs (74 atoms): 19 s (16 k-points) and 50 s (63 k-points) on 16 vCPUs (Intel Xeon).", "r²SCAN single point with band energies, 2 runs (74 atoms, 16 k-points): 26 s (bands at 87 k-points) and 43 s (bands at 46 k-points) on 16 vCPUs.", "r²SCAN+SOC single point with band energies (74 atoms, 16 k-points, with a search for the band edges over many further k-points): 71 s on 16 vCPUs (Intel Xeon).", "Together these used 79 vCPU-minutes.", "Of these, the runs added for a study of the band edges with spin–orbit coupling (methods run: r²SCAN, r²SCAN+SOC) used 56 vCPU-minutes.", "A calculation may also rest on runs that weren't added for it."]}}